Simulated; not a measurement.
{"material": "amorphous SiO₂/largely crystalline HfO₂ with an oxide layer of Ge, at 3.6×10¹⁴ cations/cm²", "family": "thinner and thicker dipole layers between amorphous silica and largely crystalline hafnia", "design": {"dopant": "Ge", "codopant": null, "share": 50, "cations": 4}, "added_cations_1e14_per_cm2": {"Ge": 3.63}, "method": "Learned potentials made this structure. NEP89 quenched the two films, and PET-MAD relaxed them, and then, with every mass set to 25 u, melted the middle of the stack at 5000 K, held it at 3200 K for 4.5 ps, cooled it to 1400 K in 9 ps and then to 100 K, and relaxed it. r²SCAN at 500 eV (PAW, Γ point, dipole correction) then relaxed it for up to 12 steps, towards 0.12 eV/Å. Atoms tagged 0 stayed where the potentials put them, and those tagged 2 moved as one body. The undoped stacks' and crystalline oxides' values were calculated beforehand in the DFT code, with the same PAW files. A threshold shift is the vacuum step of a blank, which is the same stack with a layer of HfO₂, less this stack's. The blank's layer has as many cations as this one. What HSE06 adds to the blank is taken from a blank with eight. No cell was tested for whether bonds still join the silica to the hafnia.", "check_against_measurements": "At this dose the method failed its check. With La, Al and Y, mean shifts from the blank were 0.165 V off, where predicting no shift gives 0.166, though the three came out in the measured order. From the stack with no layer, which wasn't the check's zero, they were 0.05 V off. The measured values were interpolated or scaled from other doses, and the other elements and quantities are unchecked at this one. No measured shift was compared for Ge.", "limits": "There is no silicon channel, gate metal or fixed charge, and the layer was put at the interface by hand. The potentials have no explicit long-range electrostatics. PET-MAD's energies favour large dipoles more than r²SCAN's do, so it probably exaggerates differences between layers. The slab's free faces can set its gap. The melt's height is fixed by an assumed volume for each oxide, which the added thickness mostly repeats.", "note": "This is one small glass. Its step scatters from glass to glass by 0.6 to 1.2 V, depending on the layer, so only the mean of many is a prediction. A state's shares are as the DFT code divides it among the atoms, and another division would give other shares.", "zero_of_the_shifts": "The blank only adds HfO₂ to HfO₂, which should shift nothing, yet its vacuum step lies 0.21 ± 0.05 V from that of the stack with no layer, for an unknown cause. So the zero of these shifts is unsure by about that much, and those from the blank were mostly more negative than the measured ones.", "threshold_shift_of_all_cells_V": {"mean": 0.013, "standard_error": 0.075, "cells": 125, "mean_from_the_stack_with_no_layer": 0.232}, "r2SCAN": {"vacuum_step_hafnia_less_silica_eV": -2.293, "slab_gap_eV": 3.793, "highest_filled_state_shares": {"Si": 0.0, "O": 0.95, "Hf": 0.04, "Ge": 0.01}, "lowest_empty_state_shares": {"Si": 0.0, "O": 0.48, "Hf": 0.32, "Ge": 0.2}, "threshold_shift_V": 1.691, "largest_force_left_eV_per_angstrom": 0.109, "dopants": {"Ge": {"effective_coordination_number": 3.93, "oxygen_bond_angstrom": 1.755, "share_of_its_oxygens_on_Si": 0.13, "share_of_its_oxygens_on_Hf": 0.87}}, "Si_O_Si_bridges": 46, "oxygens_on_one_Si": 4, "O_O_bonds": 0}, "structure_from_the_learned_potentials": {"cell_angstrom": [10.5, 10.5, 28.0], "elements": "Si Si O O O O O Si O O Si O O O Si O O O Si O O Si Si O O O O Si O O O O Si O Si O Si O Si O O O O O Si O Si Si Si O O Si Si O O O O O O Si O O O O O Si O Si Si O Si O O O O Hf O Hf Hf Hf O O O O O O Hf Hf Hf O O O Hf Hf Hf O O O O O Hf O O O O Hf Hf O O Hf O Hf O O O Hf Hf O O O Hf Hf O O Hf O Hf Hf O Hf O Hf O O O O O O O O O O O O O O O O Ge O O O Ge O Ge Ge", "tags": "000111010100000011001001000110110001111011011111100000000101101100010110222122122112112112122112112122221111222212121212121111222122111111112222111111111111", "positions_angstrom": [[7.484, 8.54, 6.25], [7.099, 0.85, 6.238], [1.597, 6.34, 5.907], [5.571, 0.321, 12.031], [5.73, 3.748, 12.133], [8.149, 9.96, 11.495], [4.735, 9.194, 8.916], [2.951, 8.754, 11.937], [6.748, 2.186, 5.372], [0.078, 0.568, 11.086], [2.865, 2.581, 6.375], [6.34, 3.605, 7.482], [8.898, 7.745, 6.296], [1.711, 3.65, 5.938], [1.023, 4.974, 6.549], [5.766, 0.5, 7.138], [5.033, 6.121, 11.3], [8.184, 4.421, 12.252], [5.43, 6.338, 6.013], [4.28, 2.982, 5.734], [7.532, 1.968, 11.537], [6.027, 9.98, 8.388], [9.657, 0.68, 8.068], [10.157, 3.086, 11.48], [5.428, 6.012, 7.628], [2.886, 7.628, 7.864], [1.308, 4.886, 8.151], [5.271, 4.604, 10.837], [1.354, 6.425, 10.377], [9.919, 5.189, 6.357], [6.651, 0.336, 9.602], [10.235, 5.898, 12.265], [6.574, 5.019, 8.265], [10.076, 2.051, 8.863], [5.82, 3.424, 5.941], [1.756, 2.553, 10.219], [6.94, 0.504, 11.18], [3.726, 2.214, 12.778], [0.588, 7.144, 11.631], [6.456, 7.503, 5.584], [3.998, 1.349, 10.262], [9.727, 4.997, 9.904], [7.07, 8.876, 7.798], [1.71, 7.874, 12.527], [7.189, 3.173, 12.571], [6.525, 4.694, 9.817], [9.587, 4.601, 11.48], [4.067, 0.959, 11.863], [9.577, 9.809, 10.726], [3.097, 2.569, 7.974], [2.08, 8.963, 5.778], [1.762, 10.338, 6.608], [2.645, 7.499, 6.26], [8.332, 1.097, 7.258], [2.472, 10.2, 8.052], [7.482, 9.965, 5.438], [10.321, 6.966, 8.308], [2.732, 8.694, 10.318], [4.007, 6.961, 5.57], [0.475, 5.787, 9.204], [2.962, 10.334, 12.265], [2.395, 1.121, 5.854], [9.42, 9.96, 9.115], [4.001, 3.958, 10.067], [0.201, 0.15, 6.938], [9.241, 6.435, 7.186], [7.943, 5.784, 7.878], [0.246, 2.055, 10.39], [3.154, 8.936, 8.786], [10.112, 8.345, 11.131], [3.227, 2.611, 9.581], [5.884, 4.93, 5.286], [5.555, 4.247, 20.698], [5.557, 7.748, 20.691], [8.082, 0.754, 20.892], [0.051, 4.69, 15.045], [8.079, 7.752, 20.889], [4.298, 0.747, 22.275], [2.634, 2.581, 17.213], [9.548, 4.25, 22.287], [2.828, 7.744, 20.882], [9.106, 0.167, 15.592], [7.068, 3.978, 16.809], [0.308, 0.76, 20.694], [0.926, 4.31, 16.872], [1.77, 5.96, 19.01], [4.3, 4.245, 22.281], [5.805, 0.803, 18.385], [7.016, 6.163, 15.759], [5.588, 2.499, 22.655], [2.335, 1.968, 15.22], [0.304, 4.248, 20.704], [9.548, 7.75, 22.276], [0.61, 0.927, 15.176], [5.858, 4.346, 18.39], [3.149, 2.493, 22.71], [10.105, 8.267, 16.714], [6.558, 2.527, 19.073], [0.34, 9.502, 22.638], [1.457, 2.591, 19.015], [1.717, 9.498, 21.171], [0.306, 7.746, 20.694], [2.832, 0.75, 20.885], [3.15, 9.495, 22.696], [9.675, 6.031, 18.515], [10.433, 0.763, 18.663], [3.257, 5.805, 17.318], [0.681, 6.55, 14.678], [8.399, 6.005, 22.709], [9.552, 0.751, 22.279], [5.559, 0.758, 20.696], [1.712, 2.498, 21.184], [3.643, 5.446, 13.587], [5.588, 9.498, 22.643], [6.306, 9.322, 18.925], [6.964, 6.0, 21.18], [3.034, 3.605, 14.003], [8.08, 4.251, 20.901], [7.435, 8.072, 16.407], [3.15, 6.0, 22.707], [0.535, 7.539, 18.53], [6.967, 9.502, 21.179], [3.885, 4.115, 18.345], [3.264, 4.191, 15.964], [7.967, 2.382, 15.918], [6.842, 0.948, 16.751], [4.297, 7.745, 22.27], [1.712, 5.995, 21.183], [8.401, 9.501, 22.707], [10.445, 4.196, 18.61], [0.339, 6.002, 22.655], [6.964, 2.501, 21.186], [1.11, 9.478, 19.073], [1.188, 9.536, 14.79], [5.288, 5.796, 16.835], [9.877, 2.61, 15.21], [6.624, 6.194, 19.038], [1.929, 7.388, 16.862], [1.08, 0.949, 17.063], [7.198, 2.697, 14.113], [8.4, 2.5, 22.714], [5.588, 5.999, 22.647], [0.34, 2.497, 22.658], [2.829, 4.246, 20.898], [9.387, 2.534, 18.179], [4.263, 8.193, 12.702], [8.677, 5.269, 15.206], [8.902, 10.019, 18.269], [8.628, 9.344, 16.662], [1.183, 3.925, 13.631], [4.061, 7.471, 18.297], [4.072, 1.339, 17.741], [5.626, 7.696, 18.87], [6.186, 6.529, 14.049], [4.8, 6.559, 12.984], [0.939, 8.001, 15.509]]}, "structure_after_r2SCAN": {"cell_angstrom": [10.5, 10.5, 28.0], "elements": "Si Si O O O O O Si O O Si O O O Si O O O Si O O Si Si O O O O Si O O O O Si O Si O Si O Si O O O O O Si O Si Si Si O O Si Si O O O O O O Si O O O O O Si O Si Si O Si O O O O Hf O Hf Hf Hf O O O O O O Hf Hf Hf O O O Hf Hf Hf O O O O O Hf O O O O Hf Hf O O Hf O Hf O O O Hf Hf O O O Hf Hf O O Hf O Hf Hf O Hf O Hf O O O O O O O O O O O O O O O O Ge O O O Ge O Ge Ge", "tags": "000111010100000011001001000110110001111011011111100000000101101100010110222122122112112112122112112122221111222212121212121111222122111111112222111111111111", "positions_angstrom": [[7.484, 8.54, 6.25], [7.099, 0.85, 6.238], [1.597, 6.34, 5.907], [5.504, 0.382, 12.063], [5.638, 3.865, 12.11], [8.113, 10.052, 11.53], [4.735, 9.194, 8.916], [2.866, 8.84, 11.918], [6.748, 2.186, 5.372], [0.055, 0.591, 11.085], [2.865, 2.581, 6.375], [6.34, 3.605, 7.482], [8.898, 7.745, 6.296], [1.711, 3.65, 5.938], [1.023, 4.974, 6.549], [5.766, 0.5, 7.138], [4.977, 6.222, 11.223], [8.153, 4.458, 12.274], [5.43, 6.338, 6.013], [4.28, 2.982, 5.734], [7.423, 2.043, 11.559], [6.027, 9.98, 8.388], [9.657, 0.68, 8.068], [10.095, 3.089, 11.475], [5.428, 6.012, 7.628], [2.886, 7.628, 7.864], [1.308, 4.886, 8.151], [5.204, 4.692, 10.792], [1.315, 6.452, 10.397], [9.919, 5.189, 6.357], [6.614, 0.347, 9.62], [10.16, 5.939, 12.248], [6.574, 5.019, 8.265], [10.076, 2.051, 8.863], [5.82, 3.424, 5.941], [1.725, 2.609, 10.23], [6.87, 0.562, 11.201], [3.637, 2.291, 12.822], [0.523, 7.193, 11.625], [6.456, 7.503, 5.584], [3.978, 1.441, 10.297], [9.719, 4.993, 9.895], [7.07, 8.876, 7.798], [1.629, 7.959, 12.518], [7.074, 3.267, 12.572], [6.494, 4.725, 9.818], [9.544, 4.615, 11.47], [4.006, 1.043, 11.896], [9.524, 9.853, 10.737], [3.097, 2.569, 7.974], [2.08, 8.963, 5.778], [1.762, 10.338, 6.608], [2.645, 7.499, 6.26], [8.332, 1.097, 7.258], [2.472, 10.2, 8.052], [7.482, 9.965, 5.438], [10.321, 6.966, 8.308], [2.683, 8.733, 10.307], [4.007, 6.961, 5.57], [0.472, 5.789, 9.206], [2.882, 10.417, 12.246], [2.395, 1.121, 5.854], [9.383, 9.981, 9.125], [3.936, 4.047, 10.024], [0.201, 0.15, 6.938], [9.241, 6.435, 7.186], [7.943, 5.784, 7.878], [0.224, 2.075, 10.388], [3.154, 8.936, 8.786], [10.029, 8.375, 11.126], [3.195, 2.668, 9.577], [5.884, 4.93, 5.286], [5.091, 4.57, 20.628], [5.093, 8.07, 20.622], [7.618, 1.076, 20.822], [-0.233, 4.933, 14.928], [7.616, 8.074, 20.819], [3.834, 1.07, 22.206], [2.245, 2.876, 17.144], [9.084, 4.572, 22.217], [2.364, 8.067, 20.812], [8.76, 0.51, 15.64], [6.645, 4.292, 16.784], [-0.156, 1.083, 20.624], [0.637, 4.653, 16.799], [1.309, 6.263, 18.944], [3.836, 4.568, 22.211], [5.41, 1.115, 18.326], [6.71, 6.351, 15.8], [5.124, 2.822, 22.585], [2.049, 2.162, 15.188], [-0.16, 4.57, 20.634], [9.084, 8.073, 22.206], [0.28, 1.22, 15.099], [5.394, 4.653, 18.336], [2.685, 2.816, 22.64], [9.706, 8.58, 16.648], [6.126, 2.849, 19.022], [-0.124, 9.824, 22.568], [1.008, 2.9, 18.954], [1.253, 9.82, 21.101], [-0.158, 8.069, 20.624], [2.368, 1.073, 20.815], [2.686, 9.818, 22.626], [9.259, 6.349, 18.428], [10.048, 1.065, 18.576], [2.836, 6.086, 17.208], [0.288, 6.837, 14.614], [7.935, 6.328, 22.639], [9.088, 1.074, 22.209], [5.095, 1.08, 20.626], [1.248, 2.82, 21.114], [3.475, 5.521, 13.417], [5.124, 9.821, 22.573], [5.869, 9.627, 18.857], [6.5, 6.322, 21.111], [2.822, 3.733, 13.941], [7.616, 4.573, 20.831], [7.058, 8.339, 16.393], [2.686, 6.323, 22.637], [0.115, 7.866, 18.453], [6.503, 9.824, 21.109], [3.415, 4.442, 18.297], [2.954, 4.424, 15.867], [7.704, 2.689, 15.979], [6.497, 1.274, 16.744], [3.833, 8.067, 22.201], [1.248, 6.317, 21.113], [7.937, 9.823, 22.637], [10.073, 4.548, 18.507], [-0.125, 6.325, 22.585], [6.5, 2.824, 21.116], [0.706, 9.806, 19.004], [0.755, 9.806, 14.671], [4.87, 6.087, 16.772], [9.597, 2.888, 15.154], [6.186, 6.501, 18.972], [1.521, 7.7, 16.79], [0.719, 1.257, 17.004], [7.003, 2.867, 14.128], [7.936, 2.822, 22.645], [5.124, 6.321, 22.578], [-0.124, 2.82, 22.588], [2.365, 4.569, 20.828], [8.998, 2.881, 17.99], [4.178, 8.278, 12.678], [8.398, 5.431, 15.326], [8.517, 10.298, 18.257], [8.216, 9.646, 16.637], [0.973, 4.083, 13.6], [3.624, 7.732, 18.242], [3.695, 1.671, 17.685], [5.192, 8.0, 18.792], [6.0, 6.583, 14.03], [4.675, 6.628, 12.896], [0.526, 8.296, 15.437]]}, "run_times": ["melt and quench of 2 cells with the learned potential PET-MAD, 64 runs (156 atoms): 2,518 to 5,607 s each on 4 vCPUs (AMD EPYC, Intel Xeon).", "r²SCAN relaxation, 128 runs (156 atoms): 89 to 1,239 s each on 16 vCPUs (AMD EPYC, Intel Xeon).", "HSE06 single point, 3 runs (156 atoms): 444 to 1,556 s each on 16 vCPUs (AMD EPYC, Intel Xeon)."]}